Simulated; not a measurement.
{"formula": "Cs2HgO2", "space_group": "I4/mmm", "property": "band gap", "method": {"name": "HSE06, without phonons or spin–orbit coupling, but for the values that name the coupling", "program": "dft", "known_error": "In our tests on 150 semiconductors to which it gave 1 to 4 eV, HSE06 missed the measured gap by 0.3 eV on average, and was up to about 1 eV too narrow in ionic ones."}, "notes": ["HSE06's band edges were sought on its k-mesh, at points where the ground state's bands lie at or near their edges, and where its own levels pointed to a narrower gap. So a place that symmetry doesn't fix is usually taken from those bands, and is only rough.", "The change that spin–orbit coupling makes to the gap is from HSE06 made self-consistent with it.", "Coordinates of k are in the reciprocal axes of the conventional cell."], "structure": {"cell": {"a": 4.347, "c": 14.501}, "sites": [["Cs", "4e", 0, 0, 0.3355], ["Hg", "2a", 0, 0, 0], ["O", "4e", 0, 0, 0.1354]], "relaxed_in": "r²SCAN+rVV10", "starting_structure": "a measured one from the Crystallography Open Database"}, "values": {"band_gap_eV": 3.44, "gap_type": "indirect", "valence_top_at": "zone-boundary point k = (0.5, 0.5, 0)", "conduction_bottom_at": "near k = (0.43, 0, 0)", "least_direct_gap_eV": 3.59, "least_direct_gap_at": "zone-boundary point k = (0.5, 0.5, 0)", "band_gap_with_spin_orbit_eV": 3.42, "least_direct_gap_with_spin_orbit_eV": 3.52}, "ground_state": {"method": "r²SCAN+rVV10", "program": "dft", "energy_above_hull_meV_per_atom": 0, "band_gap_eV": 2.46, "band_gap_with_spin_orbit_eV": 2.44, "magnetic_order": "none"}, "run_times": {"this_property": ["HSE06 single point with band energies, 2 runs (5 atoms): 7 s (32 k-points, bands at 1 k-point) and 8 s (64 k-points, bands at 3 k-points) on 16 vCPUs (AMD EPYC).", "HSE06+SOC single point with band energies (5 atoms, 32 k-points, bands at 1 k-point): 30 s on 16 vCPUs (AMD EPYC).", "Together these used 12 vCPU-minutes."]}}